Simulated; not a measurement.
{"formula": "Mg2NiRuSb2", "space_group": "Ibam", "property": "plasma frequency and Fermi velocity", "method": {"name": "r²SCAN", "program": "The DFT code and BoltzTraP2 26.3.1", "known_error": "In our tests on 28 metals, its plasma frequencies missed the measured ones by 13% in the median and were mostly too high, most of all in the magnets Fe and FeSn, at 1.7 and 2.6 times the measured."}, "notes": ["BoltzTraP2 interpolated the bands from 1129 irreducible k-points. The sums over the Fermi surface are at 300 K, without spin–orbit coupling. The plasma frequency is Drude's, unscreened. All electrons are taken to have one mean free path λ, which isn't calculated. Correlations that make electrons heavier are left out."], "values": {"plasma_frequency_eV": 2.81, "rms_fermi_velocity_1e5_m_per_s": 3.5, "resistivity_times_mean_free_path_1e-16_ohm_m2": 23.7, "lowest_plasma_frequency_eV": 2.56, "highest_plasma_frequency_eV": 2.94, "resistivity_times_mean_free_path_along_best_axis_1e-16_ohm_m2": 22.6, "resistivity_times_mean_free_path_along_worst_axis_1e-16_ohm_m2": 26.2}, "structure": {"cell": {"a": 5.932, "b": 12.446, "c": 6.138}, "sites": [["Mg", "8j", 0.2502, 0.1399, 0], ["Ni", "4a", 0, 0, 0.25], ["Ru", "4b", 0.5, 0, 0.25], ["Sb", "8j", 0.2437, 0.874, 0]], "relaxed_in": "r²SCAN", "starting_structure": "a calculated one from the Alexandria database"}, "ground_state": {"method": "r²SCAN", "program": "dft", "energy_above_hull_meV_per_atom": 53, "magnetic_order": "none"}, "notes_on_the_results": {"notes": ["The plasma frequency is 2.94 eV along c, 2.92 along a and 2.56 along b, with a root mean square of 2.81. On their own k-mesh, these sums have 0.47 states per eV and atom at the Fermi level.", "The resistivity times λ is 22.6 × 10⁻¹⁶ Ω m² along c, 22.8 along a and 26.2 along b, with a harmonic mean of 23.7."]}, "run_times": {"this_property": ["r²SCAN single point with band energies, 7 runs (12 atoms, 200 k-points): from 9 s (bands at 65 k-points) to 33 s (bands at 1,129 k-points) on 16 vCPUs, summing to 2.3 min.", "BoltzTraP2, band interpolation and Boltzmann transport, 4 runs (12 atoms, 7 bands): from 2 s (65 irreducible k-points) to 9 s (1,129 irreducible k-points) on 4 vCPUs (AMD EPYC), summing to 17 s.", "Together these used 37 vCPU-minutes."]}}